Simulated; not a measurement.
{"formula": "Li7N2Cl", "space_group": "R-3m", "property": "spin–orbit splittings at the band edges", "method": {"name": "r²SCAN with spin–orbit coupling", "program": "dft", "known_error": "In our tests on 11 semiconductors with no atom heavier than tellurium, r²SCAN's split-off energies were typically 5% under the measured ones (in Carrier and Wei, arXiv:cond-mat/0403409), while its gaps are usually too narrow, and its spin splittings have had only one test against measurement (Sakano et al., arXiv:1205.3005)."}, "notes": ["The bands, and so the gap, were made self-consistent with spin–orbit coupling, with no atom moved.", "The crystal has an inversion, which with time reversal keeps every level twofold, so no band's spins are split.", "Coordinates of k are in the reciprocal axes of the conventional cell.", "The remaining notes are on the crystal's structure and ground state.", "The gap in r²SCAN is typically 20 to 30% too narrow, by our tests."], "structure": {"cell": {"a": 3.615, "c": 31.325}, "sites": [["Li", "3a", 0, 0, 0], ["Li", "6c", 0, 0, 0.1224], ["Li", "6c", 0, 0, 0.2778], ["Li", "6c", 0, 0, 0.4], ["N", "6c", 0, 0, 0.0615], ["Cl", "3b", 0, 0, 0.5]], "relaxed_in": "r²SCAN", "starting_structure": "a calculated one from the Alexandria database"}, "values": {"r²SCAN_gap_without_the_coupling_eV": 1.95, "r²SCAN_gap_with_the_coupling_eV": 1.95, "valence_top_at": "zone-boundary point k = (0, 0, 1.5)", "conduction_bottom_at": "zone-boundary point k = (0.5, 0, 0.5)", "valence_spin_splitting_meV": 0, "valence_spin_splitting_coefficient_α_eV_Å": 0, "conduction_spin_splitting_meV": 0, "conduction_spin_splitting_coefficient_α_eV_Å": 0}, "ground_state": {"method": "r²SCAN", "program": "dft", "energy_above_hull_meV_per_atom": 1, "magnetic_order": "none"}, "notes_on_the_results": {"notes": ["Without the coupling, neither edge is a threefold level that lies clear of the other bands, so no split-off energy is given."]}, "run_times": {"this_property": ["r²SCAN+SOC single point with band energies (10 atoms, 100 k-points, with a search for the band edges over many further k-points): 7 s on 16 vCPUs (Intel Xeon)."]}}